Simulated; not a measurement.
{"about": "The threshold displacement energy is the least kinetic energy that one atom of a crystal has to be given for a defect to be left behind. It decides which ions and electrons damage the crystal in plasma etching, ion implantation and electron microscopy, and it depends strongly on the direction of the kick.", "case": "O, bonded to 2 Ga and 2 Zn, in InGaZnO4 (layered, Ga/Zn-ordered structure), kicked in one direction (random direction 6, along [0.08 1 0.03], 40° from pointing at a bonded neighbour)", "series": ["Displacing O, bonded to 2 Ga and 2 Zn, in InGaZnO4 (layered, Ga/Zn-ordered structure), as the kick's direction (indexed in axes of about 5.8, 3.3 and 8.6 Å) changes", "Displacing an atom Q, bonded to 2 X and 2 Z, in crystals AXZQ4 of the layered, Ga/Zn-ordered structure, with the kick's direction fixed (random direction 6, along [0.08 1 0.03], 40° from pointing at a bonded neighbour), as the crystal changes"], "method": "Born–Oppenheimer molecular dynamics in r²SCAN, in VASP (plane waves to 400 eV, the PAW files In_d_GW, Ga_d_GW, Zn_GW, O_GW_new, the Γ point alone, no spin, and Gaussian smearing of 0.1 eV), in a cell of 182 atoms at the lattice constants of r²SCAN. One atom of the relaxed crystal is given the kick, and our own velocity Verlet integrator moves the atoms on VASP's forces. Friction on the half of the atoms that lie farthest from the kick stands in for the rest of the crystal. A trajectory ends once every atom is back on a site of its own element, though not necessarily its first one, or once the damage has stopped changing. What is left is then relaxed, and counts as damage if an atom is still out of place and the cell lies over 0.5 eV above the perfect one. The kick is raised in strides of 20%, or more while no atom gets far, and the first stride that leaves damage is halved. Where an atom first went over 1.8 bonds and came back, at under two thirds of the threshold, the kicks 9.5% on either side are tried too. This ordered crystal stands in for the films in chips, which are mostly amorphous.", "limits": "The nuclei are classical and start at rest, with no thermal or zero-point motion, which would blur the threshold. The electrons stay in their lowest state without spin, so excited states and doping play no part. The cell as a whole is neutral, though a vacancy and an interstitial in it can take opposite charges. Damage counts as lasting if it's still there at the end, however small the barrier to its healing, so much of it may not survive at room temperature. A stronger kick doesn't always leave more damage, and a narrow window of damage can be missed between the kicks that were tried, or below them.", "tests_of_the_method": "The cell's size, the friction and the rules for ending a trajectory were tested without DFT, on 180 thresholds in eight classical models of Si, diamond, SiC, GaN, CdTe, quartz and MgO, against longer runs in cells of about 4,000 atoms with no friction, and with the damage relaxed in both. Of the thresholds for any damage, 60% were the same and 86% within 20%, but 8% differed by over a factor of 1.5, and those for a vacancy and an interstitial did about as well. In the same models a search in steps of 9.5% found a lower window of damage in a tenth of the cases, a median 30% lower. The PAW files' errors at short range are from two free atoms' energy in r²SCAN, in VASP at 400 eV, less that with all electrons, in PySCF. Of 24 relaxed vacancy–interstitial pairs that were drawn at random (in Al2O3, AlN, GaAs, Ge, MgO, Si3N4, SiC, SiGe, SiO2), and run for 0.5 ps at about 250 K, 24 lasted. ", "lab_check": "In oxides this method missed its check against measurements. It sets r²SCAN's least threshold for a vacancy and an interstitial, over 10 to 16 directions, against one study's least threshold for each atom, as measured by irradiation with electrons: Al in Al2O3, 16.4 against 18 eV (−9%, Radiation Effects 74, 181 (1983)); O in Al2O3, 21.6 against 76 eV (−72%, Radiation Effects 74, 181 (1983)); O in MgO, 19.7 against 49 eV (−60%, J. Chem. Phys. 90, 807 (1989)). Other measurements for O in Al2O3 run from 40 to 90 eV. The median error is 60%, against a pass mark of 25%. Of the 3 pairs whose measured values differ by a factor of 1.5 or more, 3 are in the right order, against a mark of 80%, and the error in their log ratios is 81% of those ratios' size, against a mark of 50%. That is 3 of the 6 atoms that were planned, and the rest were left out for their cost and their little use in chips. Our damage may be among any element and has to last only a picosecond or less, whereas a measurement is put down to one element, and sees only defects that last far longer. The cause of the miss isn't known. These lowest pairs were each run for 0.5 ps at about 280 K and at 890 K. That of O in Al2O3 healed in one of its two runs, but the next lowest, at 23.7 eV, lasted, as did the other two.", "crystal_in_r²SCAN": {"name": "InGaZnO4 (layered, Ga/Zn-ordered structure)", "axes_in_which_directions_are_indexed_Å": {"a": [5.763, 0.0, 0.001], "b": [0.0, 3.3, 0.0], "c": [0.002, 0.0, 8.599]}, "volume_per_atom_Å³": 11.68, "masses_Da": {"In": 114.82, "Ga": 69.72, "Zn": 65.38, "O": 16.0}, "shortest_distance_between_the_supercell's_images_Å": 13.2, "the_struck_atom's_bonds_Å": {"Ga": [1.88, 2.16], "Zn": [1.97, 1.98]}, "the_struck_atom's_Bader_charge": -1.29, "mean_Bader_charges": {"In": 1.94, "Ga": 1.92, "Zn": 1.32, "O": -1.29}}, "direction": {"name": "random direction 6, along [0.08 1 0.03], 40° from pointing at a bonded neighbour", "unit_vector": [0.143, 0.986, 0.088], "atoms_near_its_line": [{"element": "Ga", "ahead_Å": 0.29, "aside_Å": 1.86}, {"element": "Zn", "ahead_Å": 1.52, "aside_Å": 1.27}, {"element": "O", "ahead_Å": 3.25, "aside_Å": 0.55}, {"element": "Ga", "ahead_Å": 3.54, "aside_Å": 1.36}, {"element": "Zn", "ahead_Å": 4.76, "aside_Å": 1.72}]}, "threshold_displacement_energy_in_r²SCAN": {"for_any_lasting_damage": {"eV": 16.4, "between_eV": [15.7, 17.2]}, "for_a_vacancy_and_an_interstitial": {"eV": 16.4, "between_eV": [15.7, 17.2]}, "about": "Each is the middle of the two kicks that it lies between. The second needs an empty site: one that is left over when as many sites as possible are each given an atom of their own, within 0.8 of their shortest bond, or 0.65 for an atom of another element that has a nearer site. The second is usually sought up to three times the first, or 153 eV. The first also counts switched bonds and swapped atoms, if they cost over 0.5 eV. Either counts damage among any of the crystal's elements, and not only the struck one."}, "kicks_tried_in_r²SCAN": [{"kick_eV": 11.9, "outcome": "no damage: the crystal healed", "farthest_move_of_the_struck_atom_Å": 2.2, "most_kinetic_energy_of_another_atom_eV": 1.3, "fs": 94, "steps": 56, "drift_in_energy_as_percent_of_the_kick": -1.2}, {"kick_eV": 14.3, "outcome": "no damage: the crystal healed", "farthest_move_of_the_struck_atom_Å": 2.33, "most_kinetic_energy_of_another_atom_eV": 1.6, "fs": 119, "steps": 60, "drift_in_energy_as_percent_of_the_kick": 0.2}, {"kick_eV": 15.7, "outcome": "no damage: the crystal healed", "farthest_move_of_the_struck_atom_Å": 2.74, "most_kinetic_energy_of_another_atom_eV": 1.5, "fs": 426, "steps": 139, "drift_in_energy_as_percent_of_the_kick": -5.0}, {"kick_eV": 17.2, "outcome": "damage (empty sites: 1 O; atoms between sites or sharing one: 2 O)", "farthest_move_of_the_struck_atom_Å": 3.92, "most_kinetic_energy_of_another_atom_eV": 1.8, "stored_energy_eV": 5.82, "fs": 665, "steps": 205, "drift_in_energy_as_percent_of_the_kick": -5.8}], "course_of_the_weakest_damaging_kick_in_r²SCAN": {"kick_eV": 17.2, "columns": ["fs", "the struck atom's distance from its site, Å", "its kinetic energy, eV", "the cell's potential energy, eV"], "rows": [[3.12, 0.44, 15.8, 1.39], [3.91, 0.55, 15.02, 2.16], [5.5, 0.76, 13.07, 4.04], [8.91, 1.15, 10.79, 5.63], [12.76, 1.54, 10.5, 5.06], [18.79, 2.1, 6.33, 8.33], [28.32, 2.41, 2.13, 11.22], [42.61, 2.29, 0.78, 9.85], [64.23, 2.75, 0.33, 12.43], [93.38, 2.49, 0.43, 12.84], [141.9, 2.79, 0.13, 12.15], [207.67, 3.41, 0.07, 10.12], [312.66, 3.84, 0.23, 10.41], [470.16, 3.69, 0.04, 9.26]], "highest_potential_energy": {"eV": 13.08, "as_percent_of_the_kick": 76, "fs": 104.4, "the_struck_atom's_distance_from_its_site_Å": 2.39}, "most_kinetic_energy_of_another_atom": {"element": "Ga", "eV": 1.81, "fs": 31.9}, "closest_approaches_Å": {"Ga–Ga": 2.82, "Ga–In": 3.2, "Ga–O": 1.45, "Ga–Zn": 2.34, "In–In": 3.17, "In–O": 2.01, "In–Zn": 3.17, "O–O": 1.36, "O–Zn": 1.46, "Zn–Zn": 2.51}, "error_of_the_PAW_files_for_two_free_atoms_that_close_as_percent_of_the_kick": {"Ga–O": 1.5, "O–O": 0.2, "O–Zn": 1.3}}, "what_it_leaves_in_r²SCAN": {"kick_eV": 17.2, "the_struck_atom_ends": "sharing a site of O with an atom of O, 3.7 Å from its start", "empty_sites": [{"element": "O", "from_the_struck_atom's_site_Å": 0.0}], "atoms_out_of_place": 2, "those_atoms": [{"atom": "the struck O (number 6)", "moved_Å": 3.67, "nearest_site": "O", "from_that_site_Å": 0.66, "from_the_nearest_empty_site_or_its_periodic_image_Å": 3.67, "shares_that_site_with_number": 24, "neighbours_Å": [["O", 1.44], ["Ga", 1.88], ["Zn", 1.98]]}, {"atom": "another O (number 24)", "moved_Å": 0.8, "nearest_site": "O", "from_that_site_Å": 0.8, "from_the_nearest_empty_site_or_its_periodic_image_Å": 2.82, "shares_that_site_with_number": 6, "neighbours_Å": [["O", 1.44], ["Ga", 1.89], ["Zn", 2.05]]}], "atoms_that_took_a_like_atom's_site": 0, "stored_energy_eV": 5.82, "stored_as_percent_of_the_kick": 34}, "energies_by_method": {"about": "Single points in VASP, without spin, on the r²SCAN structures from the kick of 17.2 eV, each less the perfect cell's energy in the same method. They show how far the methods agree on the energies behind the threshold, and aren't thresholds themselves.", "potential_energy_of_its_highest_frame": {"r²SCAN": {"eV": 13.08}, "PBEsol": {"eV": 11.51, "percent_over_r²SCAN": -12.0}, "RPBE": {"eV": 12.46, "percent_over_r²SCAN": -4.8}, "HSE06": {"eV": 13.6, "percent_over_r²SCAN": 3.9}, "with_other_settings": {"r²SCAN on four k-points": {"eV": 14.31, "percent_over_r²SCAN": 9.4}, "r²SCAN at 900 eV, with the PAW files In_d_GW, Ga_d_GW, Zn_sv_GW, O_h_GW": {"eV": 13.11, "percent_over_r²SCAN": 0.2}}, "the_methods_agree_on_its_sign": true}, "energy_stored_in_the_relaxed_damage": {"r²SCAN": {"eV": 5.82}, "PBEsol": {"eV": 5.2, "percent_over_r²SCAN": -10.7}, "RPBE": {"eV": 5.38, "percent_over_r²SCAN": -7.6}, "HSE06": {"eV": 5.89, "percent_over_r²SCAN": 1.2}, "with_other_settings": {"r²SCAN on four k-points": {"eV": 6.01, "percent_over_r²SCAN": 3.2}, "r²SCAN at 900 eV, with the PAW files In_d_GW, Ga_d_GW, Zn_sv_GW, O_h_GW": {"eV": 5.84, "percent_over_r²SCAN": 0.2}}, "the_methods_agree_on_its_sign": true}, "spin": "In r²SCAN, a start from parallel moments on the atoms around the damage finds no lower state with spin."}, "projectiles_from_r²SCAN's_threshold_for_any_damage": {"about": "The least energy with which each could hand a free atom of this element 16.4 eV, in one head-on collision. These aren't a real ion's thresholds: it loses energy on its way in and pushes on several atoms at once, but in a compound can hand on more by way of another element's atom.", "ions_eV": {"H": 73.5, "He": 25.6, "B": 17.0, "F": 16.5, "Ar": 20.1, "As": 28.3, "Xe": 42.3}, "electron_keV": 108.0}, "doubts": ["Some of these results are doubtful; see the notes after them."], "structures": {"about": "Lengths are in Å, positions are Cartesian, and atoms are counted from 0.", "primitive_cell": {"symbols": ["In", "In", "Ga", "Ga", "Zn", "Zn", "O", "O", "O", "O", "O", "O", "O", "O"], "cell": [[5.7629, 0.0, 0.0012], [0.0, 3.3002, 0.0], [-2.0026, 0.0, 8.5986]], "positions": [[1.8802, 1.6501, 4.2999], [4.7616, 0.0, 4.3005], [-0.0501, 1.6501, 7.3654], [3.8104, 1.6501, 1.2344], [2.8194, 0.0, 7.2937], [0.9409, 0.0, 1.3061], [1.958, 1.6501, 0.9223], [1.8024, 1.6501, 7.6775], [3.8109, 1.6501, 3.1772], [-0.0506, 1.6501, 5.4226], [4.7297, 0.0, 1.0303], [-0.9694, 0.0, 7.5695], [0.902, 0.0, 3.2909], [2.8583, 0.0, 5.3089]]}, "struck_atom_of_the_primitive_cell": 6, "supercell_in_primitive_vectors": [[-2, -1, -1], [1, -2, -1], [1, -3, 1]], "struck_atom_of_the_supercell": {"number": 6, "starts_at": [-1.802, -8.25, -7.673]}, "supercell_after_the_kick_of_17.2_eV": {"symbols": ["In", "In", "Ga", "Ga", "Zn", "Zn", "O", "O", "O", "O", "O", "O", "O", "O", "In", "In", "Ga", "Ga", "Zn", "Zn", "O", "O", "O", "O", "O", "O", "O", "O", "In", "In", "Ga", "Ga", "Zn", "Zn", "O", "O", "O", "O", "O", "O", "O", "O", "In", "In", "Ga", "Ga", "Zn", "Zn", "O", "O", "O", "O", "O", "O", "O", "O", "In", "In", "Ga", "Ga", "Zn", "Zn", "O", "O", "O", "O", "O", "O", "O", "O", "In", "In", "Ga", "Ga", "Zn", "Zn", "O", "O", "O", "O", "O", "O", "O", "O", "In", "In", "Ga", "Ga", "Zn", "Zn", "O", "O", "O", "O", "O", "O", "O", "O", "In", "In", "Ga", "Ga", "Zn", "Zn", "O", "O", "O", "O", "O", "O", "O", "O", "In", "In", "Ga", "Ga", "Zn", "Zn", "O", "O", "O", "O", "O", "O", "O", "O", "In", "In", "Ga", "Ga", "Zn", "Zn", "O", "O", "O", "O", "O", "O", "O", "O", "In", "In", "Ga", "Ga", "Zn", "Zn", "O", "O", "O", "O", "O", "O", "O", "O", "In", "In", "Ga", "Ga", "Zn", "Zn", "O", "O", "O", "O", "O", "O", "O", "O", "In", "In", "Ga", "Ga", "Zn", "Zn", "O", "O", "O", "O", "O", "O", "O", "O"], "cell": [[-9.5233, -3.3002, -8.601], [7.7656, -6.6004, -8.5974], [3.7603, -9.9006, 8.5998]], "positions": [[-1.88, -8.25, -4.22], [1.0, -9.91, -4.26], [-3.82, -8.24, -1.22], [-0.35, -8.55, -7.25], [-0.93, -9.9, -1.28], [-2.69, -9.76, -7.32], [1.19, -6.2, -7.09], [-1.96, -8.24, -0.95], [0.02, -8.27, -5.38], [-3.82, -8.24, -3.17], [0.88, -9.98, -7.59], [-4.73, -9.9, -1.03], [-2.84, -9.88, -5.31], [-0.9, -9.92, -3.27], [-1.89, -4.94, -4.26], [1.0, -6.57, -4.37], [-3.84, -4.94, -1.23], [0.0, -4.77, -7.31], [-0.95, -6.58, -1.3], [-2.71, -6.76, -7.31], [-1.82, -5.0, -7.64], [-1.99, -4.95, -0.93], [-0.01, -4.83, -5.36], [-3.82, -4.96, -3.18], [0.81, -7.26, -8.0], [-4.74, -6.59, -1.03], [-2.82, -6.63, -5.33], [-0.88, -6.58, -3.29], [3.88, -14.85, -4.31], [6.77, -16.49, -4.3], [1.98, -14.9, -1.21], [5.82, -14.84, -7.37], [4.77, -16.59, -1.35], [2.96, -16.48, -7.33], [3.97, -14.83, -7.68], [3.83, -14.88, -0.85], [5.81, -14.85, -5.43], [1.95, -14.9, -3.15], [6.74, -16.49, -7.58], [1.11, -16.62, -0.92], [2.92, -16.49, -5.35], [4.85, -16.51, -3.32], [3.87, -11.55, -4.3], [6.76, -13.2, -4.29], [1.96, -11.56, -1.21], [5.79, -11.54, -7.36], [4.81, -13.21, -1.29], [2.94, -13.18, -7.29], [3.93, -11.51, -7.66], [3.8, -11.54, -0.93], [5.8, -11.55, -5.42], [1.95, -11.56, -3.16], [6.72, -13.19, -7.57], [1.06, -13.24, -1.01], [2.89, -13.21, -5.3], [4.85, -13.21, -3.29], [1.87, -11.54, 4.32], [4.76, -13.17, 4.37], [-0.09, -11.53, 7.37], [3.81, -11.48, 1.27], [2.8, -13.19, 7.32], [0.95, -13.22, 1.32], [1.96, -11.56, 0.94], [1.78, -11.54, 7.68], [3.81, -11.51, 3.21], [-0.06, -11.55, 5.43], [4.74, -13.1, 1.05], [-1.01, -13.19, 7.56], [0.9, -13.19, 3.3], [2.84, -13.16, 5.35], [3.88, -8.26, -4.24], [6.76, -9.9, -4.29], [1.94, -8.24, -1.22], [5.81, -8.26, -7.4], [4.81, -9.9, -1.3], [2.85, -9.87, -7.29], [3.95, -8.26, -7.67], [3.8, -8.23, -0.93], [5.79, -8.29, -5.45], [1.93, -8.24, -3.16], [6.74, -9.91, -7.59], [1.04, -9.91, -1.01], [2.88, -9.9, -5.3], [4.86, -9.91, -3.29], [1.88, -8.24, 4.28], [4.76, -9.88, 4.31], [-0.06, -8.24, 7.36], [3.83, -8.21, 1.23], [2.82, -9.91, 7.28], [0.95, -9.89, 1.3], [1.97, -8.23, 0.94], [1.81, -8.25, 7.67], [3.82, -8.23, 3.17], [-0.04, -8.24, 5.42], [4.73, -9.86, 1.03], [-0.98, -9.88, 7.57], [0.9, -9.9, 3.29], [2.86, -9.87, 5.31], [3.9, -4.94, -4.22], [6.74, -6.63, -4.44], [1.95, -4.95, -1.22], [5.84, -4.94, -7.41], [4.84, -6.6, -1.29], [3.13, -6.57, -7.21], [3.99, -4.9, -7.7], [3.81, -4.95, -0.94], [5.77, -4.95, -5.47], [1.95, -4.95, -3.16], [6.74, -6.61, -7.55], [1.03, -6.59, -1.0], [2.98, -6.6, -5.23], [4.92, -6.61, -3.27], [1.88, -4.95, 4.28], [4.77, -6.59, 4.28], [-0.07, -4.96, 7.36], [3.85, -4.95, 1.22], [2.82, -6.62, 7.26], [0.94, -6.57, 1.3], [1.99, -4.94, 0.93], [1.79, -4.98, 7.66], [3.82, -4.95, 3.16], [-0.05, -4.95, 5.42], [4.81, -6.58, 1.02], [-0.98, -6.6, 7.55], [0.89, -6.59, 3.28], [2.87, -6.59, 5.29], [1.88, -1.66, 4.28], [4.78, -3.3, 4.27], [-0.05, -1.66, 7.34], [3.85, -1.67, 1.22], [2.82, -3.35, 7.25], [0.95, -3.29, 1.3], [1.99, -1.66, 0.91], [1.78, -1.73, 7.63], [3.83, -1.67, 3.15], [-0.07, -1.62, 5.4], [4.8, -3.32, 1.01], [-0.98, -3.3, 7.55], [0.89, -3.3, 3.28], [2.87, -3.31, 5.27], [1.89, 1.64, 4.26], [4.77, 0.0, 4.28], [-0.08, 1.59, 7.06], [3.83, 1.65, 1.23], [2.79, -0.08, 7.27], [0.96, 0.0, 1.27], [1.98, 1.66, 0.92], [1.69, 1.5, 7.36], [3.82, 1.66, 3.16], [-0.13, 1.64, 5.22], [4.75, 0.0, 1.03], [-0.94, 0.03, 7.62], [0.92, -0.02, 3.25], [2.87, -0.03, 5.25], [7.64, -11.55, 4.32], [10.51, -13.18, 4.18], [5.73, -11.56, 7.39], [9.56, -11.56, 1.21], [8.62, -13.22, 7.32], [6.71, -13.2, 1.35], [7.71, -11.54, 0.92], [7.59, -11.57, 7.68], [9.55, -11.54, 3.16], [5.72, -11.53, 5.45], [10.51, -13.19, 1.04], [4.79, -13.2, 7.57], [6.66, -13.21, 3.34], [8.67, -13.19, 5.33], [7.64, -8.25, 4.3], [10.52, -9.91, 4.33], [5.72, -8.25, 7.38], [9.55, -8.33, 1.24], [8.6, -9.91, 7.3], [6.7, -9.89, 1.31], [7.7, -8.24, 0.92], [7.58, -8.26, 7.68], [9.57, -8.27, 3.19], [5.72, -8.24, 5.43], [10.5, -9.94, 1.03], [4.8, -9.9, 7.58], [6.66, -9.9, 3.3], [8.62, -9.91, 5.32]]}}, "notes_on_the_results": {"doubts": ["At 15.7 eV the total energy drifted by -0.8 eV, or 5% of the kick.", "At 17.2 eV the total energy drifted by -1.0 eV, or 6% of the kick.", "On four k-points, r²SCAN's highest potential energy after the kick of 17.2 eV moves by +1.2 eV (9%), so the thresholds may depend on the k-points and the cell's size. "]}, "run_times": ["r²SCAN relaxation of the crystal's own cell in VASP (14 atoms): 1,549 s on 16 vCPUs (Intel Xeon).", "r²SCAN relaxation in VASP (182 atoms): 1,929 s on 32 vCPUs (Intel Xeon).", "a leg of a r²SCAN trajectory in VASP, 15 runs (182 atoms): 1,184 to 7,622 s each on 32 vCPUs (AMD EPYC, Intel Xeon).", "r²SCAN relaxation after a trajectory, in VASP (182 atoms): 2,459 s on 32 vCPUs (Intel Xeon).", "single points in VASP (r²SCAN, PBEsol, RPBE), 3 runs (182 atoms): 844 to 1,000 s each on 32 vCPUs (AMD EPYC, Intel Xeon).", "single point in VASP (r²SCAN), 7 runs (182 atoms): 1,142 to 3,703 s each on 32 vCPUs (AMD EPYC).", "single points in VASP (r²SCAN, HSE06), 3 runs (182 atoms): 7,139 to 8,763 s each on 32 vCPUs (AMD EPYC, Intel Xeon).", "r²SCAN single point in VASP, with Bader's charges by critic2 (182 atoms): 679 s on 32 vCPUs (Intel Xeon)."]}